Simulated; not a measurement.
{"material": "ZrO2 with Mn on 3.12% of the cation sites and compensating vacancies on 1.56% of the O sites, stress-free", "wanted": "its permittivity, stiffness and piezoelectric constants", "series": ["ZrO2 with 1 X on cation sites and 1 anion vacancy, in a cell of 32 formula units, stress-free: the element X changes", "Fluorite oxides with 1 Mn on cation sites and 1 anion vacancy, in a cell of 32 formula units, stress-free: the host changes", "ZrO2 with n Mn on cation sites and n anion vacancies, in a cell of 32 formula units, stress-free: the number n changes"], "method": "Plane-wave PAW DFT in our DFT code, at 0 K, in a neutral periodic cell of 32 formula units, Zr31MnO63, with a smooth cutoff centred at 570 eV (510 in HSE06). Structures were searched with the learned potential PET-MAD, and relaxed on the forces of r²SCAN+rVV10. The cations are in one fixed quasi-random arrangement. Vacancies and guest anions are on the lowest sites that a search of each stress-free phase found. The search for the tetragonal phase leans against forms in which Hf and Zr lose their eighth bond, so such a form can lie lower. The cell's edges are relaxed and its angles held, but for the monoclinic one. The moments of Mn start high and parallel, and there is no Hubbard U. Values in r²SCAN, PBEsol, LDA and HSE06 are each relaxed again in that functional, on its own lattice. Gaps are between the last filled and the first empty level on four k-points that include Γ, after a search for lower electronic states. Optical permittivities and Born charges are by perturbation theory, on k-points that our DFT code refines. The ions' harmonic response, the stiffness and the Berry phases are by finite differences on the k-point (¼, ¼, ¼), and in HSE06 on those four points.", "definitions": "Permittivities are relative and at fixed strain, stiffnesses are at fixed field, and piezoelectric constants are the proper ones. All are those of one domain, with no part from moving walls, hopping defects or a change of phase. Axes 1, 2 and 3 are x, y and z, which lie along or near each cell's a, b and c. In the polar phase a is the long axis, and c points along the polarisation as counted from the fluorite structure. The tetragonal phase has a cell like the fluorite's, and its fourfold axis is that of its largest shift, which is usually a. d33f is along c, with the plane across it clamped. A mean is a third of the trace. The effective polar frequency is that at which one vibration with all the Born charges' strength would give the ions' part of the permittivity. The shifts are means along axis 3, for a field or a strain along it, and linearity is tested only there. Coordinations are Hoppe's effective ones.", "known_errors": ["Mean errors of r²SCAN+rVV10 against measurements at room temperature, with marks that were set beforehand: monoclinic and polar fluorites' static permittivity, 17% on 4 values (mark 25%); bulk yttria-stabilised zirconia's static permittivity, 21% on 4 values (mark 20%) and 44% on 1 change with doping, which misses; doped tetragonal and cubic films' static permittivity, 41% on 6 values (mark 25%), which misses; yttria-stabilised zirconia's optical permittivity, 9% on 1 value (mark 10%).", "For HfO2 and its alloys alone, the sizes were off by these amounts: static permittivity −31 to +145% (8 values).", "For ZrO2 and its alloys alone, the sizes were off by these amounts: static permittivity −11 to +27% (6 values); optical permittivity +9% (1 value).", "Laboratories differ by up to about half on these permittivities. Stiffnesses, piezoelectric constants, strained films and uncompensated vacancies weren't checked against measurements.", "Against denser k-meshes, in one or two doped cells, the semilocal permittivities, stiffnesses and e33 moved by 0.2% at most, and the shears' e by under 2%, but the one k-point splits tetragonal HfO2's two equal principal values by up to 6%.", "In 16 polar cells VASP, along our DFT code's patterns of shifts, differed on average by 2.9% in the ions' part of ε33, 3.7% in e33 and 0.6% in C33.", "In 3 doped hafnias, the standard deviation between two or three quasi-random arrangements was 0 to 2% in the monoclinic phase's mean static permittivity, 1 to 5% in the polar one's, 18 to 39% in the tetragonal one's and 7 to 43% in e33.", "In 5 doped zirconias, the standard deviation between two or three quasi-random arrangements was 0 to 1% in the monoclinic phase's mean static permittivity, 1 to 10% in the polar one's, 2 to 7% in the tetragonal one's and 3 to 32% in e33."], "phases": {"polar orthorhombic (Pca2₁)": {"mean_static_permittivity": {"r²SCAN+rVV10": 24.9, "r²SCAN": 25.7, "PBEsol": 26.3, "LDA": 24.7, "HSE06": 24.7}, "static_permittivity_11_22_33": {"r²SCAN+rVV10": [21.2, 26.2, 27.3], "r²SCAN": [21.7, 27.3, 28.1], "PBEsol": [22.5, 28.2, 28.2], "LDA": [21.1, 26.2, 26.6], "HSE06": [20.9, 26.1, 27.0]}, "mean_optical_permittivity": {"r²SCAN+rVV10": 5.04, "r²SCAN": 5.01, "PBEsol": 5.53, "LDA": 5.53, "HSE06": 4.65}, "e33_C_per_m2": {"r²SCAN+rVV10": -1.48, "r²SCAN": -1.3, "PBEsol": -1.41, "LDA": -1.64, "HSE06": -1.21}, "e31_C_per_m2": {"r²SCAN+rVV10": -1.49, "r²SCAN": -1.75, "PBEsol": -1.44, "LDA": -1.07, "HSE06": -1.8}, "e32_C_per_m2": {"r²SCAN+rVV10": -1.84, "r²SCAN": -1.83, "PBEsol": -1.75, "LDA": -1.69, "HSE06": -1.72}, "e15_C_per_m2": {"r²SCAN+rVV10": -0.22, "r²SCAN": -0.27, "PBEsol": -0.23, "LDA": -0.16, "HSE06": -0.29}, "e24_C_per_m2": {"r²SCAN+rVV10": 0.7, "r²SCAN": 0.7, "PBEsol": 0.74, "LDA": 0.75, "HSE06": 0.61}, "d33_pm_per_V": {"r²SCAN+rVV10": -2.2, "r²SCAN": -1.5, "PBEsol": -2.1, "LDA": -3.2, "HSE06": -1.2}, "d31_pm_per_V": {"r²SCAN+rVV10": -2.1, "r²SCAN": -3.5, "PBEsol": -2.2, "LDA": -0.4, "HSE06": -4.0}, "d32_pm_per_V": {"r²SCAN+rVV10": -3.4, "r²SCAN": -3.2, "PBEsol": -3.3, "LDA": -3.2, "HSE06": -2.8}, "d15_pm_per_V": {"r²SCAN+rVV10": -2.8, "r²SCAN": -3.6, "PBEsol": -3.0, "LDA": -1.9, "HSE06": -3.9}, "d24_pm_per_V": {"r²SCAN+rVV10": 8.6, "r²SCAN": 8.8, "PBEsol": 9.9, "LDA": 9.5, "HSE06": 7.4}, "d33f_pm_per_V": {"r²SCAN+rVV10": -3.99, "r²SCAN": -3.48, "PBEsol": -3.95, "LDA": -4.46, "HSE06": -3.12}, "C11_C22_C33_GPa": {"r²SCAN+rVV10": [360, 372, 370], "r²SCAN": [339, 371, 373], "PBEsol": [347, 359, 357], "LDA": [381, 377, 369], "HSE06": [338, 387, 389]}, "C23_C13_C12_GPa": {"r²SCAN+rVV10": [124, 110, 141], "r²SCAN": [124, 102, 130], "PBEsol": [122, 109, 138], "LDA": [130, 126, 158], "HSE06": [128, 100, 130]}, "C44_C55_C66_GPa": {"r²SCAN+rVV10": [81, 81, 115], "r²SCAN": [79, 75, 110], "PBEsol": [75, 76, 110], "LDA": [79, 84, 118], "HSE06": [83, 75, 111]}, "Hill_bulk_and_shear_moduli_GPa": {"r²SCAN+rVV10": [206, 102], "r²SCAN": [199, 99], "PBEsol": [200, 96], "LDA": [217, 102], "HSE06": [202, 102]}, "gap_eV": {"r²SCAN+rVV10": 2.05, "r²SCAN": 2.14, "PBEsol": 1.41, "LDA": 1.08, "HSE06": 3.74}, "lattice_constants_A": {"r²SCAN+rVV10": [5.265, 5.058, 5.095], "r²SCAN": [5.281, 5.07, 5.109], "PBEsol": [5.251, 5.047, 5.082], "LDA": [5.206, 5.013, 5.042], "HSE06": [5.263, 5.056, 5.096]}, "what_explains_them_in_r²SCAN+rVV10": {"volume_per_cation_site_A3": 33.92, "density_g_per_cm3": 5.952, "by_element": {"Mn": {"coordination": 5.6, "bond_A": 2.162, "bader_charge_e": 1.51, "mean_born_charge_e": 2.47, "shift_against_O_pm_per_MV_per_cm": 1.2, "shift_against_O_pm_per_percent_of_strain": -2.18}, "Zr": {"coordination": 6.7, "bond_A": 2.143, "bader_charge_e": 2.69, "mean_born_charge_e": 5.35, "shift_against_O_pm_per_MV_per_cm": 0.93, "shift_against_O_pm_per_percent_of_strain": -1.09}, "O": {"coordination": 3.4, "bond_A": 2.142, "bader_charge_e": -1.35, "mean_born_charge_e": -2.67}}, "largest_shear_stress_that_the_held_shape_leaves_GPa": 0.4, "anions'_mean_polar_shift_A": 0.277, "moment_muB": 5.0, "vacancies'_and_guest_anions'_sites": [{"what": "anion vacancy", "bonded_sites": ["Mn", "Zr", "Zr"], "nearest_dopant_A": 2.0}], "effective_polar_frequency_per_cm": 304, "ions'_part_of_the_permittivity_33": {"linear": 22.4, "between fields of ±1 MV/cm": 22.4}, "with_the_ions_clamped": {"e33_C_per_m2": 0.63, "C33_GPa": 415}, "ions'_part_of_e33_C_per_m2": {"linear": -2.1, "between strains of ±0.5%": -2.1}}}, "tetragonal (P4₂/nmc)": {"mean_static_permittivity": {"r²SCAN+rVV10": 47.0, "r²SCAN": 55.2, "PBEsol": 50.8, "LDA": 39.6, "HSE06": 51.7}, "static_permittivity's_principal_values": {"r²SCAN+rVV10": [19.3, 60.7, 61.1], "r²SCAN": [19.1, 73.0, 73.5], "PBEsol": [20.7, 65.5, 66.3], "LDA": [21.3, 48.8, 48.9], "HSE06": [19.3, 67.4, 68.2]}, "mean_optical_permittivity": {"r²SCAN+rVV10": 5.09, "r²SCAN": 5.05, "PBEsol": 5.59, "LDA": 5.62, "HSE06": 4.7}, "Hill_bulk_and_shear_moduli_GPa": {"r²SCAN+rVV10": [185, 71]}, "gap_eV": {"r²SCAN+rVV10": 2.63, "r²SCAN": 2.72, "PBEsol": 1.94, "LDA": 1.65, "HSE06": 4.35}, "lattice_constants_A": {"r²SCAN+rVV10": [5.188, 5.083, 5.083], "r²SCAN": [5.213, 5.095, 5.095], "PBEsol": [5.167, 5.071, 5.071], "LDA": [5.101, 5.032, 5.032], "HSE06": [5.189, 5.078, 5.078]}, "share_of_Hf_and_Zr_with_eight_bonds_of_those_that_vacancies_allow": {"r²SCAN+rVV10": 1.0, "r²SCAN": 1.0, "PBEsol": 1.0, "LDA": 1.0, "HSE06": 1.0}, "what_explains_them_in_r²SCAN+rVV10": {"volume_per_cation_site_A3": 33.51, "density_g_per_cm3": 6.025, "by_element": {"Mn": {"coordination": 5.3, "bond_A": 2.158, "bader_charge_e": 1.52, "mean_born_charge_e": 2.55, "shift_against_O_pm_per_MV_per_cm": 3.01}, "Zr": {"coordination": 6.7, "bond_A": 2.155, "bader_charge_e": 2.69, "mean_born_charge_e": 5.42, "shift_against_O_pm_per_MV_per_cm": 2.21}, "O": {"coordination": 3.4, "bond_A": 2.155, "bader_charge_e": -1.35, "mean_born_charge_e": -2.71}}, "largest_shear_stress_that_the_held_shape_leaves_GPa": 0.3, "anions'_mean_tetragonal_shift_along_a_b_c_A": [0.25, 0.01, 0.01], "moment_muB": 5.0, "vacancies'_and_guest_anions'_sites": [{"what": "anion vacancy", "bonded_sites": ["Mn", "Zr", "Zr", "Zr"], "nearest_dopant_A": 2.1}], "effective_polar_frequency_per_cm": 211, "ions'_part_of_the_permittivity_33": {"linear": 55.7, "between fields of ±1 MV/cm": 55.6}}}, "monoclinic (P2₁/c)": {"mean_static_permittivity": {"r²SCAN+rVV10": 19.4, "r²SCAN": 19.8, "PBEsol": 20.4, "LDA": 19.3, "HSE06": 19.0}, "static_permittivity's_principal_values": {"r²SCAN+rVV10": [16.2, 20.4, 21.6], "r²SCAN": [16.7, 20.7, 22.0], "PBEsol": [17.1, 21.3, 22.8], "LDA": [16.1, 20.1, 21.6], "HSE06": [16.3, 19.7, 21.0]}, "mean_optical_permittivity": {"r²SCAN+rVV10": 4.86, "r²SCAN": 4.83, "PBEsol": 5.31, "LDA": 5.33, "HSE06": 4.48}, "Hill_bulk_and_shear_moduli_GPa": {"r²SCAN+rVV10": [183, 89]}, "gap_eV": {"r²SCAN+rVV10": 1.79, "r²SCAN": 1.89, "PBEsol": 1.16, "LDA": 0.84, "HSE06": 3.51}, "lattice_constants_A": {"r²SCAN+rVV10": [5.306, 5.139, 5.214], "r²SCAN": [5.336, 5.16, 5.212], "PBEsol": [5.303, 5.134, 5.197], "LDA": [5.251, 5.093, 5.165], "HSE06": [5.325, 5.155, 5.189]}, "what_explains_them_in_r²SCAN+rVV10": {"angles_deg": [90.0, 90.0, 99.2], "volume_per_cation_site_A3": 35.09, "density_g_per_cm3": 5.754, "by_element": {"Mn": {"coordination": 5.7, "bond_A": 2.163, "bader_charge_e": 1.52, "mean_born_charge_e": 2.43, "shift_against_O_pm_per_MV_per_cm": 0.66}, "Zr": {"coordination": 6.6, "bond_A": 2.139, "bader_charge_e": 2.68, "mean_born_charge_e": 5.28, "shift_against_O_pm_per_MV_per_cm": 0.57}, "O": {"coordination": 3.4, "bond_A": 2.14, "bader_charge_e": -1.34, "mean_born_charge_e": -2.63}}, "largest_shear_stress_that_the_held_shape_leaves_GPa": 0.3, "moment_muB": 5.0, "vacancies'_and_guest_anions'_sites": [{"what": "anion vacancy", "bonded_sites": ["Mn", "Zr", "Zr"], "nearest_dopant_A": 2.0}], "effective_polar_frequency_per_cm": 348, "ions'_part_of_the_permittivity_33": {"linear": 15.4, "between fields of ±1 MV/cm": 15.4}}}}, "changes": {"from": "ZrO2, stress-free", "the polar phase's mean static permittivity": {"r²SCAN+rVV10": -0.1, "r²SCAN": -0.1, "PBEsol": -0.1, "LDA": 0.2, "HSE06": -0.1, "methods_agree_on_the_sign": "too close to tell"}, "the polar phase's e33, in C/m²": {"r²SCAN+rVV10": 0.18, "r²SCAN": 0.18, "PBEsol": 0.15, "LDA": 0.14, "HSE06": 0.2, "methods_agree_on_the_sign": "yes"}, "the polar phase's d33 with its plane clamped, in pm/V": {"r²SCAN+rVV10": 0.44, "r²SCAN": 0.42, "PBEsol": 0.34, "LDA": 0.3, "HSE06": 0.44, "methods_agree_on_the_sign": "yes"}, "the tetragonal phase's mean static permittivity": {"r²SCAN+rVV10": -1.7, "r²SCAN": -1.6, "PBEsol": -0.7, "LDA": -0.6, "HSE06": -0.6, "methods_agree_on_the_sign": "yes"}, "the monoclinic phase's mean static permittivity": {"r²SCAN+rVV10": -0.4, "r²SCAN": -0.3, "PBEsol": -0.2, "LDA": -0.2, "HSE06": -0.2, "methods_agree_on_the_sign": "too close to tell"}}, "r²SCAN+rVV10_structure_of_the_polar_phase": {"cell_A": [[10.53, 0.0, 0.0], [0.0, 10.115, 0.0], [0.0, 0.0, 10.191]], "fractional_positions": {"Mn": "0.9749 0.9806 0.9881", "Zr": "0.9835 0.9914 0.5029; 0.0143 0.7607 0.7538; 0.0141 0.7606 0.2493; 0.9852 0.4879 0.9983; 0.9833 0.4957 0.5034; 0.0147 0.2571 0.7481; 0.0094 0.2650 0.2656; 0.7669 0.9906 0.7506; 0.7702 0.9907 0.2468; 0.7356 0.7589 0.0019; 0.7342 0.7600 0.5003; 0.7656 0.4906 0.7517; 0.7651 0.4936 0.2487; 0.7372 0.2539 0.0015; 0.7329 0.2570 0.5001; 0.4837 0.9896 0.0011; 0.4832 0.9905 0.5006; 0.5159 0.7587 0.7501; 0.5154 0.7602 0.2519; 0.4897 0.4946 0.9986; 0.4841 0.4920 0.4982; 0.5175 0.2582 0.7487; 0.5166 0.2574 0.2500; 0.2624 0.9885 0.7545; 0.2621 0.9894 0.2522; 0.2321 0.7602 0.0019; 0.2330 0.7590 0.5009; 0.2647 0.4956 0.7471; 0.2647 0.4920 0.2455; 0.2516 0.2620 0.9884; 0.2362 0.2580 0.4990", "O": "0.8624 0.8496 0.8706; 0.8832 0.8545 0.6238; 0.8663 0.8581 0.3758; 0.8766 0.8446 0.1273; 0.9347 0.5868 0.8201; 0.8154 0.5911 0.5712; 0.9321 0.5909 0.3216; 0.8152 0.5846 0.0660; 0.8675 0.3518 0.8757; 0.8832 0.3565 0.6247; 0.8648 0.3578 0.3771; 0.8891 0.3540 0.1271; 0.9325 0.0891 0.8058; 0.8136 0.0885 0.5662; 0.9347 0.0912 0.3220; 0.8316 0.0955 0.0740; 0.6144 0.8939 0.8759; 0.6329 0.8939 0.6249; 0.6157 0.8945 0.3751; 0.6326 0.8964 0.1247; 0.6816 0.6576 0.8199; 0.5652 0.6605 0.5678; 0.6826 0.6598 0.3196; 0.5665 0.6607 0.0723; 0.6176 0.3929 0.8739; 0.6340 0.3939 0.6240; 0.6151 0.3938 0.3738; 0.6378 0.3915 0.1239; 0.6816 0.1574 0.8219; 0.5656 0.1590 0.5704; 0.6840 0.1597 0.3183; 0.5670 0.1571 0.0705; 0.3662 0.8557 0.8763; 0.3822 0.8568 0.6265; 0.3658 0.8551 0.3762; 0.3837 0.8564 0.1256; 0.4336 0.5916 0.8191; 0.3167 0.5911 0.5691; 0.4314 0.5892 0.3167; 0.3149 0.5858 0.0667; 0.3709 0.3602 0.8691; 0.3849 0.3560 0.6216; 0.3636 0.3565 0.3703; 0.3905 0.3571 0.1201; 0.4277 0.0956 0.8264; 0.3149 0.0909 0.5728; 0.4313 0.0910 0.3215; 0.3055 0.0905 0.0714; 0.1174 0.8913 0.8769; 0.1322 0.8951 0.6266; 0.1152 0.8933 0.3777; 0.1353 0.8886 0.1296; 0.1825 0.6597 0.8209; 0.0670 0.6604 0.5729; 0.1838 0.6577 0.3218; 0.0703 0.6483 0.0766; 0.1202 0.3939 0.8746; 0.1352 0.3938 0.6235; 0.1147 0.3981 0.3748; 0.1339 0.3594 0.1219; 0.1785 0.1573 0.8273; 0.0658 0.1630 0.5654; 0.1784 0.1590 0.3169"}}, "run_times": ["one phase's search with PET-MAD, and its r²SCAN+rVV10 relaxations in our DFT code, 6 runs (95 atoms): 653 to 2,196 s each on 8 vCPUs (AMD EPYC).", "r²SCAN+rVV10 relaxations and responses to fields and strains, for 3 phases, in our DFT code (95 atoms): 353 s on one H200.", "the phases relaxed again in r²SCAN, in our DFT code, with steps from PET-MAD (95 atoms): 614 s on 8 vCPUs (AMD EPYC).", "r²SCAN relaxations and responses to fields and strains, for 3 phases, in our DFT code (95 atoms): 222 s on one H200.", "the phases relaxed again in PBEsol, in our DFT code, with steps from PET-MAD (95 atoms): 330 s on 8 vCPUs (AMD EPYC).", "PBEsol relaxations and responses to fields and strains, for 3 phases, in our DFT code (95 atoms): 151 s on one H200.", "the phases relaxed again in LDA, in our DFT code, with steps from PET-MAD (95 atoms): 270 s on 8 vCPUs (AMD EPYC).", "LDA relaxations and responses to fields and strains, for 3 phases, in our DFT code (95 atoms): 160 s on one H200.", "HSE06 relaxations and responses to fields and strains, for 3 phases, in our DFT code (95 atoms): 697 s on one H200."]}